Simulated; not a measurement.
{"formula": "ScMgNb", "space_group": "P4/nmm", "property": "orbital make-up of the electronic states", "method": {"name": "r²SCAN, with Löwdin's projections of the states", "program": "our DFT code", "known_error": "In our tests on 61 crystals, our DFT code and VASP agreed within 0.05 eV on a centre and 1 point on a share nine times in ten, but another choice of orbitals often changes a share by 10 to 60% of itself, and typically moves a centre by 0.1 eV, or by 0.3 for an early metal's d and 0.7 for a metal's p."}, "notes": ["Our DFT code projects the states on free atoms' orbitals, made orthogonal by Löwdin's method, and our own script averages over energy, so counts and shares are approximate.", "A shell's centre is the mean energy of the middle 80% of its filled states, over all its element's atoms, and its marks are the means around their 10% and 90% points. Its count includes its share of the bonds, so a formally empty shell has one too.", "Energies are from the Fermi level, and states are counted down to −17 eV. A shell may have gaps between its marks, so its centre is a mean and needn't be a level. Weight in a distant band can pull a mark far out, and the centre too.", "Densities of states are of both spins, and are converged to about 5%, except beside narrow peaks and in dips. Those at the Fermi level are averaged over about 0.1 eV, so beside a steep edge they take in its tail.", "The rest of the states lies in shells that aren't named, such as most elements' outer s, or in no orbital, as between the atoms. Most metals' empty p shells aren't projected on, so their neighbours' counts and shares take in part of that weight.", "The d shell of Sc is wide enough to take in part of the neighbours' states, so its weight in the filled states and at the Fermi level can be too high."], "structure": {"origin_choice": 2, "cell": {"a": 3.427, "c": 11.072}, "sites": [["Sc", "2c", 0.25, 0.25, 0.2219], ["Mg", "2c", 0.25, 0.25, 0.5846], ["Nb", "2c", 0.25, 0.25, 0.9401]], "relaxed_in": "r²SCAN", "starting_structure": "a calculated one from the Alexandria database"}, "values": {"filled_shells": {"Sc 3d": {"electrons_per_atom": 1.9, "centre_eV": -1.2, "lower_mark_eV": -2.7, "upper_mark_eV": -0.3}, "Nb 4d": {"electrons_per_atom": 4.4, "centre_eV": -1.6, "lower_mark_eV": -3.0, "upper_mark_eV": -0.4}}, "states_at_the_fermi_level_per_eV_per_atom": 0.7, "mean_states_per_eV_per_atom_in_ranges_from_the_fermi_level": {"−1.5 to 0 eV": 0.97, "−0.3 to 0 eV": 0.65, "0 to 0.3 eV": 0.86, "0 to 1.5 eV": 0.88}, "shares_at_the_fermi_level_percent": {"Nb 4d": 42, "Sc 3d": 37, "the rest": 21}, "states_at_the_fermi_level_per_eV_per_atom_of_its_element": {"Sc 3d": 0.77, "Nb 4d": 0.88}}, "ground_state": {"method": "r²SCAN", "program": "our DFT code", "energy_above_hull_meV_per_atom": 26, "magnetic_order": "none"}, "notes_on_the_results": {"notes": ["Within 1.5 eV of the Fermi level the density of states, per eV and atom and averaged over about 0.1 eV, is highest (1.66) at the upper end of that range. Within 1.5 eV of the Fermi level it is lowest (0.42) at −1.45 eV."]}, "run_times": {"this_property": ["Our DFT code, r²SCAN single point with density of states (6 atoms, 400 k-points, 2,166-point k-mesh for the density of states): 28 s on 4 vCPUs (AMD EPYC)."]}}